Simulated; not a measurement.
{"material": "amorphous Zr₅₄Al₄₆ oxide", "family": "optical oxide films and glasses", "design": {"base": "Al", "second": "Zr", "second_percent": 54, "third": null, "third_percent": 0, "fourth": null, "fourth_percent": 0}, "nominal_atomic_percent": {"Al": 16.61, "O": 63.9, "Zr": 19.49}, "method": "One cell of this glass, which learned potentials quenched from the melt and DFT then relaxed. One cell's values scatter about the glass's. Springs kept the hot anions from pairing. So fast a quench leaves more disorder than a real glass has, and the composition may really crystallise or unmix. VASP then calculated the cells in r²SCAN+rVV10 at one k-point, without spin. A cell counts as relaxed if no force is over 0.15 eV/Å. A learned potential proposes how the ions follow a strain or a field, and directions in which it slides are pinned. That can leave one cell's modulus a fifth too high. The moduli are Voigt's averages, an upper bound. Neighbours are counted within 1.32 times the cation's usual distance to its three nearest anions, and their means are over the cations. The mean bond length averages each kind of bond's median. The formation energy is from the elements' crystals and molecules, whose runs had their own cutoff and k-meshes, with no correction. The electrons' responses are plain r²SCAN's. The spectrum is of independent electrons on a finer mesh, with the empty bands raised by HSE06's shift. Tauc's line is fitted where α is 30,000 to 200,000 per cm, and no gap is given where it ends well below the cells' lowest transitions. The index is at 633 nm, from ε∞ in a finite field, with that spectrum's dispersion.", "check_against_measurements": {"summary": "Against measurements on dense films and bulk glasses of oxides and oxynitrides, this method's mean error, and its root-mean-square error in a change, were: density 1% low and 5% (45 cases); Young's modulus 18% low and 21% (29 cases); index 1% high and 3% (34 cases); dielectric constant κ 3% low and 37% (76 cases); Tauc gap 13% low and 23% (31 cases, and 1 with no value). Over amorphous materials of all sorts, they were 1% high and 2% for 50 bond lengths, and 1% high and 13% for 53 coordination numbers. No formation energy or thermal conductivity was compared.", "properties": {"density": {"bar": "met", "least_change_taken_as_resolved": "12%"}, "Young's modulus": {"bar": "missed, with an error in a change of 21% (23% among films), against a bar of 11% and 64% for predicting no change", "least_change_taken_as_resolved": "26%"}, "refractive index": {"bar": "missed, with an error in a change of 4.1% among films, against a bar of 3.5% and 19% for predicting no change", "least_change_taken_as_resolved": "7%"}, "dielectric constant κ": {"bar": "missed, with an error in a change of 37% (45% among films), against a bar of 15% and 90% for predicting no change", "least_change_taken_as_resolved": "57%"}, "Tauc gap": {"bar": "missed, with an error in a change of 23%, against a bar of 9% and 39% for predicting no change", "least_change_taken_as_resolved": "26%"}, "mean bond length": {"bar": "missed, with an error in a change of 2.7% among films, against a bar of 2% and 22% for predicting no change", "least_change_taken_as_resolved": "4%"}, "mean coordination number": {"bar": "missed, with an error in a change of 13% (15% among films), against a bar of 10% and 69% for predicting no change", "least_change_taken_as_resolved": "17%"}}}, "known_limit": "In the comparison with measurements, five of nine films with much La or Zr had a calculated κ of 1.6 to 1.8 times the measured one, though two of LaLuO₃ had a third too little. So a rise in κ that comes from adding either may not be real.", "atoms_in_the_cell": {"Al": 16, "O": 62, "Zr": 19}, "density_g_per_cm3": 4.537, "youngs_modulus_gpa": 137.888, "mean_coordination": 5.629, "mean_bond_length_angstrom": 2.003, "formation_energy_ev_per_atom": -3.466, "static_dielectric_constant": 16.666, "refractive_index": 1.976, "tauc_gap_ev": 5.306, "bulk_modulus_gpa": 105.188, "shear_modulus_gpa": 53.798, "electronic_dielectric_constant": 3.798, "hse06_gap_between_levels_at_gamma_ev": 5.054, "failures": [], "structure_from_the_learned_potential": {"cubic_cell_side_angstrom": 10.497, "positions_angstrom": {"Al": [[0.599, 6.901, 10.203], [10.395, 10.423, 7.032], [4.434, 2.535, 9.639], [9.169, 5.629, 8.25], [9.496, 2.835, 6.836], [0.163, 3.361, 3.629], [1.41, 4.6, 6.328], [4.046, 6.172, 7.181], [0.182, 9.31, 1.838], [5.867, 7.633, 1.765], [2.057, 2.119, 7.016], [9.299, 5.516, 5.622], [7.626, 8.534, 7.379], [6.14, 2.137, 6.538], [1.814, 5.468, 2.097], [6.136, 4.447, 1.479]], "O": [[5.524, 0.653, 5.868], [8.005, 4.803, 9.574], [9.526, 8.417, 2.747], [0.012, 5.356, 9.356], [4.33, 1.117, 0.25], [6.981, 0.516, 10.028], [5.743, 6.018, 0.879], [3.774, 9.998, 8.62], [10.053, 0.142, 4.06], [5.522, 4.272, 3.117], [1.682, 0.717, 0.378], [0.676, 9.198, 5.885], [1.234, 2.054, 3.152], [3.023, 2.569, 8.465], [2.709, 0.589, 6.346], [4.85, 5.757, 5.657], [3.536, 8.798, 0.504], [6.062, 9.077, 7.996], [7.832, 2.368, 5.968], [2.171, 5.877, 5.315], [5.724, 2.339, 8.236], [9.12, 2.066, 8.487], [2.559, 3.279, 5.7], [7.887, 4.645, 1.913], [0.636, 3.123, 0.131], [0.533, 0.056, 8.652], [9.047, 2.679, 3.501], [4.674, 7.078, 3.08], [6.672, 1.671, 3.055], [8.243, 7.184, 8.432], [2.56, 5.365, 7.723], [6.416, 8.224, 0.136], [1.612, 9.819, 2.71], [2.768, 4.163, 2.781], [0.797, 3.439, 7.621], [8.663, 4.502, 7.014], [1.293, 7.791, 8.644], [8.714, 2.414, 0.634], [1.868, 5.766, 0.355], [3.319, 3.504, 0.229], [0.131, 4.739, 2.469], [10.466, 4.097, 5.232], [5.544, 8.745, 5.154], [1.899, 7.063, 2.72], [3.442, 7.813, 6.893], [8.815, 9.727, 6.845], [9.91, 6.878, 4.595], [5.328, 9.38, 2.195], [5.229, 5.998, 8.402], [7.583, 9.97, 3.917], [10.46, 6.105, 6.936], [7.904, 5.303, 4.498], [7.205, 7.299, 2.883], [5.888, 3.336, 0.133], [3.785, 1.332, 3.197], [9.61, 6.491, 0.822], [9.65, 0.109, 1.19], [0.298, 1.479, 6.274], [3.403, 9.594, 4.432], [7.748, 7.619, 5.845], [5.452, 3.235, 5.363], [0.776, 8.496, 0.445]], "Zr": [[4.335, 9.679, 6.625], [6.136, 6.974, 4.635], [1.934, 4.219, 9.357], [10.321, 1.315, 10.166], [3.214, 8.481, 2.591], [2.814, 2.048, 1.612], [9.013, 6.422, 2.766], [6.625, 6.458, 9.588], [8.578, 0.855, 2.798], [7.35, 2.35, 9.552], [3.873, 4.319, 4.49], [9.158, 8.883, 4.766], [1.466, 7.412, 6.556], [5.323, 9.869, 10.049], [2.112, 9.487, 9.683], [9.475, 4.382, 0.545], [7.157, 3.408, 4.138], [5.475, 0.084, 3.81], [1.719, 0.44, 4.429]]}}, "structure_relaxed_by_dft": {"cubic_cell_side_angstrom": 10.493, "positions_angstrom": {"Al": [[0.598, 6.903, 10.188], [10.387, 10.417, 7.024], [4.43, 2.529, 9.637], [9.164, 5.618, 8.256], [9.482, 2.837, 6.829], [0.152, 3.361, 3.632], [1.394, 4.594, 6.33], [4.044, 6.175, 7.185], [0.192, 9.315, 1.829], [5.88, 7.635, 1.768], [2.045, 2.107, 7.023], [9.284, 5.523, 5.625], [7.632, 8.518, 7.375], [6.13, 2.142, 6.539], [1.817, 5.476, 2.097], [6.13, 4.455, 1.481]], "O": [[5.524, 0.653, 5.872], [8.003, 4.802, 9.577], [9.541, 8.415, 2.741], [0.015, 5.345, 9.353], [4.322, 1.114, 0.259], [6.983, 0.516, 10.051], [5.743, 6.026, 0.877], [3.789, 10.001, 8.622], [10.044, 0.147, 4.038], [5.523, 4.301, 3.126], [1.68, 0.708, 0.372], [0.666, 9.197, 5.877], [1.232, 2.063, 3.162], [3.011, 2.557, 8.473], [2.69, 0.576, 6.353], [4.842, 5.76, 5.661], [3.535, 8.78, 0.497], [6.067, 9.034, 8.003], [7.819, 2.375, 5.965], [2.172, 5.853, 5.3], [5.718, 2.338, 8.242], [9.111, 2.077, 8.484], [2.543, 3.264, 5.701], [7.882, 4.645, 1.909], [0.639, 3.121, 0.13], [0.54, 0.055, 8.638], [9.038, 2.684, 3.489], [4.679, 7.082, 3.076], [6.663, 1.68, 3.052], [8.263, 7.183, 8.435], [2.556, 5.362, 7.711], [6.442, 8.229, 0.148], [1.619, 9.83, 2.703], [2.766, 4.163, 2.776], [0.793, 3.431, 7.622], [8.649, 4.507, 7.012], [1.286, 7.781, 8.632], [8.714, 2.41, 0.642], [1.866, 5.768, 0.356], [3.328, 3.511, 0.228], [0.134, 4.738, 2.468], [10.445, 4.089, 5.236], [5.553, 8.727, 5.166], [1.891, 7.071, 2.728], [3.427, 7.807, 6.881], [8.803, 9.725, 6.838], [9.912, 6.879, 4.598], [5.327, 9.378, 2.18], [5.226, 5.998, 8.406], [7.58, 9.969, 3.9], [10.474, 6.07, 6.933], [7.903, 5.296, 4.491], [7.217, 7.301, 2.888], [5.885, 3.328, 0.149], [3.794, 1.344, 3.192], [9.61, 6.492, 0.816], [9.657, 0.111, 1.183], [0.282, 1.478, 6.265], [3.426, 9.607, 4.421], [7.761, 7.586, 5.851], [5.432, 3.235, 5.366], [0.779, 8.494, 0.439]], "Zr": [[4.343, 9.667, 6.629], [6.139, 6.954, 4.631], [1.941, 4.221, 9.352], [10.322, 1.312, 10.154], [3.218, 8.485, 2.59], [2.815, 2.049, 1.614], [9.026, 6.424, 2.762], [6.628, 6.476, 9.583], [8.572, 0.867, 2.771], [7.345, 2.354, 9.564], [3.853, 4.318, 4.5], [9.145, 8.889, 4.749], [1.456, 7.401, 6.533], [5.329, 9.868, 10.069], [2.119, 9.482, 9.67], [9.476, 4.38, 0.551], [7.142, 3.404, 4.136], [5.476, 0.083, 3.811], [1.718, 0.447, 4.426]]}}, "run_times": ["melt and quench on the learned potential PET-MAD-S 1.6 (with VASP's single points, to correct its pressure), 6 runs (97 atoms): 4,286 to 7,092 s each on 4 vCPUs (AMD EPYC, Intel Xeon).", "r²SCAN+rVV10 relaxation in VASP, 6 runs (97 atoms): 200 to 1,588 s each on 16 vCPUs (AMD EPYC, Intel Xeon).", "r²SCAN response to a field in VASP, 4 runs (97 atoms): 1,080 to 1,929 s each on 16 vCPUs (AMD EPYC).", "r²SCAN+rVV10 force constants in VASP, 4 runs (97 atoms): 284 to 438 s each on 16 vCPUs (AMD EPYC, Intel Xeon).", "r²SCAN+rVV10 elastic constants in VASP, 6 runs (97 atoms): 535 to 1,001 s each on 16 vCPUs (AMD EPYC, Intel Xeon).", "HSE06 levels in VASP, 4 runs (97 atoms): 205 to 283 s each on 16 vCPUs (AMD EPYC).", "r²SCAN optical spectrum in VASP, 4 runs (97 atoms): 472 to 980 s each on 16 vCPUs (AMD EPYC, Intel Xeon)."]}